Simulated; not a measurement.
{"formula": "C7H8N2O3", "space_group": "Pnma", "property": "orbital make-up of the electronic states", "method": {"name": "r²SCAN+rVV10, with Löwdin's projections of the states", "program": "our DFT code", "known_error": "In our tests on 61 crystals, our DFT code and VASP agreed within 0.05 eV on a centre and 1 point on a share nine times in ten, but another choice of orbitals often changes a share by 10 to 60% of itself, and typically moves a centre by 0.1 eV, or by 0.3 for an early metal's d and 0.7 for a metal's p."}, "notes": ["Our DFT code projects the states on free atoms' orbitals, made orthogonal by Löwdin's method, and our own script averages over energy, so counts and shares are approximate.", "A shell's centre is the mean energy of the middle 80% of its filled states, over all its element's atoms, and its marks are the means around their 10% and 90% points. Its count includes its share of the bonds, so a formally empty shell has one too.", "Energies are from the valence-band top, and states are counted down to −12 eV. A shell may have gaps between its marks, so its centre is a mean and needn't be a level. Weight in a distant band can pull a mark far out, and the centre too.", "The shares of the highest filled and the lowest empty state are means over any states that are degenerate with them. Those within 0.3 eV can differ, since a flatter band nearby can outweigh that state.", "The rest of the states lies in shells that aren't named, such as most elements' outer s, or in no orbital, as between the atoms."], "caution": "Some of these results are doubtful; see the notes after them.", "structure": {"cell": {"a": 15.892, "b": 6.192, "c": 7.07}, "sites": [["C", "4c", 0.0049, 0.25, 0.0988], ["C", "4c", 0.0138, 0.25, 0.2983], ["C", "4c", 0.2679, 0.25, 0.654], ["C", "4c", 0.3535, 0.25, 0.3805], ["C", "4c", 0.3604, 0.25, 0.1812], ["C", "4c", 0.4252, 0.25, 0.4883], ["C", "4c", 0.4377, 0.25, 0.0963], ["H", "4c", 0.0867, 0.25, 0.5343], ["H", "4c", 0.1423, 0.25, 0.3208], ["H", "4c", 0.2014, 0.25, 0.6887], ["H", "4c", 0.3033, 0.25, 0.097], ["H", "4c", 0.4233, 0.25, 0.6405], ["H", "4c", 0.443, 0.25, 0.9435], ["H", "8d", 0.2026, 0.6051, 0.213], ["O", "4c", 0.0634, 0.25, 0.804], ["O", "4c", 0.148, 0.25, 0.0454], ["O", "4c", 0.2743, 0.25, 0.4524], ["N", "4c", 0.0755, 0.25, 0.9778], ["N", "4c", 0.0873, 0.25, 0.3915]], "relaxed_in": "r²SCAN+rVV10", "starting_structure": "a measured one from the Crystallography Open Database"}, "values": {"filled_shells": {"C 2p": {"electrons_per_atom": 2.7, "centre_eV": -5.72, "lower_mark_eV": -9.8, "upper_mark_eV": -1.8}, "H 1s": {"electrons_per_atom": 0.6, "centre_eV": -6.57, "lower_mark_eV": -10.2, "upper_mark_eV": -3.8}, "O 2p": {"electrons_per_atom": 4.3, "centre_eV": -4.53, "lower_mark_eV": -9.0, "upper_mark_eV": -2.0}, "N 2p": {"electrons_per_atom": 2.9, "centre_eV": -7.1, "lower_mark_eV": -9.8, "upper_mark_eV": -1.6}}, "shares_within_0.3_eV_of_the_valence_band_top_percent": {"C 2p": 50, "N 2p": 25, "O 2p": 22, "H 1s": 2, "the rest": 1}, "shares_within_0.3_eV_of_the_conduction_band_bottom_percent": {"O 2p": 35, "C 2p": 31, "N 2p": 31, "the rest": 3}, "shares_of_the_highest_filled_state_percent": {"C 2p": 53, "N 2p": 28, "O 2p": 17, "H 1s": 1, "the rest": 1}, "shares_of_the_lowest_empty_state_percent": {"O 2p": 36, "N 2p": 31, "C 2p": 29, "the rest": 4}}, "ground_state": {"method": "r²SCAN+rVV10", "program": "our DFT code", "energy_above_hull_meV_per_atom": 372, "magnetic_order": "none"}, "notes_on_the_results": {"notes": ["What a shell has below the lowest energy that is counted, as in the 2s bands of N, O and F, is left out, so its count can be short. That limit may run through a band here, so the marks and centres of H 1s may depend on it.", "The remaining notes are on the crystal's structure and ground state.", "In our tests on crystals of molecules, so narrow a gap in r²SCAN+rVV10 was typically 25 to 40% narrower than HSE06's, which may itself be too narrow."]}, "run_times": {"this_property": ["Our DFT code, r²SCAN+rVV10 single point with density of states (80 atoms, 48 k-points, 288-point k-mesh for the density of states): 71 s on 16 vCPUs (AMD EPYC)."]}}